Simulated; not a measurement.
{"formula": "Tl2Pb2O3", "space_group": "C2/c", "property": "effective masses", "method": {"name": "r²SCAN without spin–orbit coupling or phonons, as the bare bands' conductivity masses, averaged over each edge's carriers at 300 K", "program": "The DFT code and BoltzTraP2 26.3.1", "known_error": "In our tests against HSE06 with spin–orbit coupling, r²SCAN's mean masses were 8% off for the electrons of 12 semiconductors and 13% off for the holes of nine, which were mostly too light."}, "notes": ["A carrier's mass is the harmonic mean over directions.", "The distance to the next band is the least at one k-point, among the states within 0.1 eV of the edge.", "Spin–orbit coupling on its heavy atoms can change the masses markedly.", "Coordinates of k are in the reciprocal axes of the conventional cell.", "The remaining notes are on the crystal's structure and ground state.", "The gap in r²SCAN is typically 20 to 30% too narrow, by our tests."], "caution": "The crystal's structure or ground state is in some doubt; see the notes after the results.", "values": {"electron_mass_mₑ": 0.44, "electron_masses_by_direction_mₑ": {"normal to the ab plane": 0.25, "along b": 0.49, "along a": 1.5}, "electron_density_of_states_mass_mₑ": 0.54, "effective_density_of_conduction_states_at_300_K_per_cm3": 9.8e+18, "conduction_bottom_at": "Γ", "distance_to_the_next_conduction_band_eV": 0.45, "hole_mass_mₑ": 1.6, "hole_masses_by_direction_mₑ": {"at 9° from a": 1.3, "along b": 1.4, "at 9° from the normal to the ab plane": 3.0}, "hole_density_of_states_mass_mₑ": 1.6, "effective_density_of_valence_states_at_300_K_per_cm3": 5.3e+19, "valence_top_at": "zone-boundary point k = (1, 0, 0)", "distance_to_the_next_valence_band_eV": 0.21}, "structure": {"cell": {"a": 13.201, "b": 8.156, "c": 5.923, "beta": 95.74}, "sites": [["Tl", "8f", 0.134, 0.1327, -0.0457], ["Pb", "8f", 0.1162, 0.3801, 0.4683], ["O", "4e", 0, 0.52, 0.25], ["O", "8f", 0.1925, 0.397, 0.1081]], "relaxed_in": "r²SCAN", "starting_structure": "a calculated one from the Open Quantum Materials Database"}, "ground_state": {"method": "r²SCAN", "program": "dft", "energy_above_hull_meV_per_atom": 24, "magnetic_order": "none"}, "notes_on_the_results": {"notes": ["The remaining notes are on the crystal's structure and ground state.", "The crystal's relaxation moved far from the starting structure."]}, "run_times": {"this_property": ["r²SCAN single point with band energies, 5 runs (14 atoms, 30 k-points): from 6 s (bands at 57 k-points) to 25 s (bands at 254 k-points) on 16 vCPUs, summing to 74 s.", "r²SCAN single point with band energies (14 atoms, 30 k-points, bands at 26 k-points): 17 s on 4 vCPUs (Intel Xeon).", "BoltzTraP2, band interpolation and Boltzmann transport (14 atoms, 5 bands, 598 irreducible k-points): 39 s on 4 vCPUs (AMD EPYC).", "Together these used 23 vCPU-minutes."]}}